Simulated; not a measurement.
{"formula": "LaMoO4", "space_group": "I4_1/a", "property": "magnetic ordering temperature, exchange couplings and magnons", "method": {"name": "r²SCAN+U (U = 2.7 eV on Mo) fit to collinear orders' energies, with a classical Monte Carlo", "program": "The DFT code and UppASD 6.0.2", "known_error": "On oxides and fluorides with a U it was mostly too low, and came within a quarter of the measured ordering temperature for 7 of 9 in our first test but only 1 of 11 in a second, where it gave 0.1 to 2 times the measured one, and it was far too high for a ferromagnetic iodide."}, "notes": ["These values belong to the calculated collinear order, which may well not be the real one, and another order would have others.", "The couplings are from the energies of collinear orders, with the relaxed crystal held. 12 runs were made, in cells of up to 24 atoms. The k-meshes have 30 to 75 points.", "The model leaves out anisotropy, which can hold a collinear order against a small gain.", "The Curie–Weiss temperature is much rougher than an ordering temperature, and can have the wrong sign where couplings compete.", "A coupling's neighbours are the number of such pairs that an atom of its first site has, on average.", "With the same couplings, quantum spins S would have mean-field and Curie–Weiss temperatures (S + 1)/S times as large as these classical ones.", "With a U the couplings and magnons may still be too strong. Classical spins order too low, which can hide that in the temperature.", "The remaining notes are on the crystal's structure and ground state.", "The gap in r²SCAN+U may be too narrow, but a U on Mo or W can also open a gap in a crystal that is really a metal.", "r²SCAN+U can choose the wrong magnetic order, or give one to a crystal that really has none.", "A U can give moments to a compound with one d electron that really has none, as it does the metal SrVO₃, and VO₂, whose ions really pair."], "caution": "The crystal's structure or ground state is in some doubt; see the notes after the results.", "structure": {"origin_choice": 2, "cell": {"a": 5.411, "c": 11.665}, "sites": [["La", "4a", 0, 0.25, 0.125], ["Mo", "4b", 0, 0.25, 0.625], ["O", "16f", 0.1552, 0.0019, 0.2963]], "relaxed_in": "r²SCAN+U (U = 2.7 eV on Mo)", "starting_structure": "a calculated one from the Alexandria database"}, "values": {"curie_temperature_K": null, "mean_field_temperature_K": null, "curie_weiss_temperature_K": 10, "model_keeps_the_order": false, "magnon_bandwidth_meV": null, "mean_spins_with_what_they_induce_μB": {"Mo": 1.0}, "chief_couplings": [{"pair": "Mo–Mo", "distance_Å": 3.98, "neighbours": 4, "J_meV": 0.99}, {"pair": "Mo–Mo", "distance_Å": 5.41, "neighbours": 4, "J_meV": -0.03}, {"pair": "Mo–Mo", "distance_Å": 6.72, "neighbours": 4, "J_meV": -0.09}, {"pair": "Mo–Mo", "distance_Å": 6.98, "neighbours": 8, "J_meV": 0.02}, {"pair": "Mo–Mo", "distance_Å": 7.65, "neighbours": 4, "J_meV": -0.25}]}, "ground_state": {"method": "r²SCAN+U", "program": "dft", "energy_above_hull_meV_per_atom": 24, "magnetic_order": "ferromagnetic", "kind_of_order_is_decided_in_this_method": false}, "notes_on_the_results": {"notes": ["They are fitted to E = −Σ J e·e over pairs of unit vectors, so a positive J favours parallel spins. There are 5 couplings, out to 7.7 Å, which take in those of longer bonds. The fit has no separate term for one bond within that reach. The fit misses the energies by 0.00 meV per spin, where those energies span 3.9 meV per spin. One of the orders lies 0.24 meV per spin below the calculated order.", "All of one atom's couplings add up to: Mo +2.66 meV.", "Cooled in UppASD, the model ends in a spiral with a period of about 14 Å, 0.44 meV per spin below this order. That gain is 24.9% of the cooled state's energy. In that state the Mo–Mo pairs at 3.98 Å that are parallel in this order have a mean cosine of +0.69, and the Mo–Mo pairs at 7.65 Å that are parallel in this order have a mean cosine of −0.71.", "In a classical Monte Carlo (UppASD) the cooled state orders at 6.4 K, against 14 K in mean field. Since that state isn't the collinear order that was calculated, neither of its temperatures is given as a value.", "The remaining notes are on the crystal's structure and ground state.", "Another structure of this formula, one from Alexandria in space group C2/c, lies 14 meV per atom below the crystal.", "The magnetic order is undecided, since the lowest states are too close to rank with confidence.", "The gap depends on the order: in r²SCAN+U and on the same k-points, another state, with opposed spins and no net moment, has a gap that is 0.09 eV wider."]}, "run_times": {"this_property": ["r²SCAN+U single point, 4 runs (spin-polarised): from 12 s (12 atoms, 75 k-points) to 35 s (24 atoms, 36 k-points) on 4 vCPUs (AMD EPYC), summing to 84 s.", "r²SCAN+U single point, 8 runs (24 atoms, spin-polarised): from 7 s (36 k-points) to 17 s (30 k-points) on 16 vCPUs (AMD EPYC), summing to 91 s.", "UppASD, classical Heisenberg Monte Carlo temperature scan with the model's ground state (2 spins and 24 couplings per cell, supercells of some thousands of spins): 25 s on 16 vCPUs (Intel Xeon).", "Together these used 37 vCPU-minutes."]}}